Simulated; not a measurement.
{"formula": "Cd2SnSiAs4", "space_group": "I-4", "property": "point defect", "of": {"defect": "Sb on Sn's site"}, "method": {"name": "r²SCAN+rVV10 supercell at one k-point, searched from several starting structures in PBEsol, corrected for its size, and set against HSE06's band edges", "program": "VASP 6.6.1, with our DFT code for the band edges and the permittivity, and pydefect 0.10.1 for the correction", "known_error": "Twenty donors' levels were 0.15 eV from measured ones on average, but the seven deeper than 0.1 eV were 0.4 off and the worst 1.4; formation energies were 0.5 eV off for Schottky and Frenkel pairs, nearly all in halides, and a like calculation of neutral oxygen vacancies was 0.8 eV off."}, "notes": ["Charges from +1 to −1 were calculated, in a supercell of 48 atoms whose images lie 11.1 Å apart. There, at one mean-value k-point, away from Γ, VASP relaxed eight defect structures with PBEsol, and then, with r²SCAN+rVV10, the best at each charge that the defect held. A relaxation stops, often at its first step in the second functional, once it is predicted to gain under 4 meV more in the first or 8 meV in the second, and that gain is counted. One that runs out of steps may have up to 50 meV left. The size correction (after Kumagai and Oba) uses a static permittivity of 15.1 to 15.3 by axis.", "Only the nearest neighbours are listed, so longer bonds may be left out."], "caution": "The crystal's structure or ground state is in some doubt; see the notes after the results.", "values": {"host_band_gap_eV": 0.91, "stable_charges": [1, 0], "transition_levels": [{"charges": "+1/0", "above_valence_band_eV": 0.91, "below_conduction_band_eV": 0.0, "kind": "shallow donor"}], "formation_energy_with_fermi_level_at_valence_band_top_eV": {"+1": 0.03, "0": 0.94, "-1": 2.3}, "formation_energy_with_fermi_level_in_mid_gap_eV": 0.49, "growth_for_these_energies": {"favours_the_defect": "most", "chemical_potentials_from_elements_at_0_K_eV": {"Sb": 0.0, "Sn": -0.33}, "in_equilibrium_with": ["elemental Sb", "solid CdSiAs₂ from the Materials Project", "solid CdAs₂ from the Materials Project"]}}, "structure": {"cell": {"a": 6, "c": 11.447}, "sites": [["Cd", "2a", 0, 0, 0], ["Cd", "2c", 0, 0.5, 0.25], ["Sn", "2b", 0, 0, 0.5], ["Si", "2d", 0, 0.5, 0.75], ["As", "8g", 0.2279, 0.2697, 0.6333]], "relaxed_in": "r²SCAN+rVV10", "starting_structure": "a calculated one, made by putting other elements into a structure from the Materials Project or the Crystallography Open Database and relaxing it with the learned potential PET-OMat"}, "ground_state": {"method": "r²SCAN+rVV10", "program": "our DFT code", "energy_above_hull_meV_per_atom": 2, "magnetic_order": "none"}, "notes_on_the_results": {"notes": ["Aligned by the mean electrostatic potential, HSE06's valence-band top lies 0.16 eV below r²SCAN+rVV10's, and its conduction-band bottom 0.18 eV above r²SCAN+rVV10's, whose gap is 0.57 eV with the supercell's settings. These values leave out spin–orbit coupling, which narrows the ground state's gap by 0.07 eV. Unless it is said below, a deep level stays put while those edges move, so its depth changes by that edge's shift.", "The level (+1/0) is shallow: no deeper state of its electron was found by a search that began in PBEsol, and a hydrogen-like model with a calculated band mass of 0.073 free-electron masses binds it by under 0.01 eV. No negative state was found to be stable in the gap (though the crossing (+1/−1) lies only 0.22 eV inside the conduction band).", "At a charge of +1, it has 4 As at 2.63 Å, where Sn had 4 As at 2.61 Å.", "At a charge of −1 it or the atoms near it can rearrange, but the best such structure that was found misses being stable by 0.45 eV where it comes nearest: it has 4 As at 2.67 to 2.75 Å, where Sn had 4 As at 2.61 Å, and lies 0.5 Å off the site.", "These energies put the crystal 2 meV per atom above its competing phases of other formulas, which is within the functional's error, so it is taken as level with them, which narrows the chemical potentials' range or fixes them.", "The remaining notes are on the crystal's structure and ground state.", "At its size, the gap in r²SCAN+rVV10 is typically 20 to 40% too narrow, by our tests, and can be under half the real one."]}, "run_times": {"this_property": ["Our DFT code, r²SCAN single point, 2 runs (8 atoms): 10 s (4×4×4 k-mesh) and 17 s (200 k-points) on 4 vCPUs (AMD EPYC).", "Our DFT code, r²SCAN single point with band energies, 3 runs (8 atoms, 5×5×5 k-mesh): from 9 s (bands at 4 k-points) to 34 s (bands at 97 k-points) on 4 vCPUs (AMD EPYC), summing to 54 s.", "Our DFT code, HSE06 single point with band energies (8 atoms, 75 k-points, bands at 3 k-points): 76 s on 16 vCPUs (AMD EPYC).", "Our DFT code, r²SCAN DFPT Γ-point phonons, permittivity and Born charges with their ground state (8 atoms, 200 k-points, further k-points of its own for the field's response): 2.5 min on 16 vCPUs (AMD EPYC).", "pydefect, finite-size charge corrections, 8 runs: 2 to 3 s each on 4 vCPUs (AMD EPYC), summing to 18 s.", "Its runs, timed or not, include those on the perfect crystal, and any on an element, but not those behind its hull of competing phases."]}}